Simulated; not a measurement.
{"formula": "Mg3Sb2", "space_group": "Fdd2", "property": "effective masses", "method": {"name": "r²SCAN+rVV10 without spin–orbit coupling or phonons, as the bare bands' conductivity masses, averaged over each edge's carriers at 300 K", "program": "The DFT code and BoltzTraP2 26.3.1", "known_error": "In our tests against HSE06 with spin–orbit coupling, r²SCAN's mean masses were 8% off for the electrons of 12 semiconductors and 13% off for the holes of nine, which were mostly too light."}, "notes": ["A carrier's mass is the harmonic mean over directions.", "The distance to the next band is the least at one k-point, among the states within 0.1 eV of the edge.", "Spin–orbit coupling on its heavy atoms can change the masses markedly.", "Coordinates of k are in the reciprocal axes of the conventional cell."], "caution": "The crystal's structure or ground state is in some doubt; see the notes after the results.", "structure": {"cell": {"a": 14.847, "b": 16.352, "c": 4.704}, "sites": [["Mg", "8a", 0, 0, 0], ["Mg", "16b", 0.0126, 0.1795, 0.4302], ["Sb", "16b", 0.0937, 0.3383, 0.4319]], "relaxed_in": "r²SCAN+rVV10", "starting_structure": "a calculated one from the Alexandria database"}, "values": {"electron_mass_mₑ": 0.42, "electron_masses_by_direction_mₑ": {"along c": 0.36, "along b": 0.38, "along a": 0.61}, "electron_density_of_states_mass_mₑ": 0.68, "effective_density_of_conduction_states_at_300_K_per_cm3": 1.4e+19, "conduction_bottom_at": "near k = (0, 0, 0.55)", "distance_to_the_next_conduction_band_eV": 1.03, "hole_mass_mₑ": 0.73, "hole_masses_by_direction_mₑ": {"along b": 0.53, "along a": 0.56, "along c": 2.2}, "hole_density_of_states_mass_mₑ": 1.9, "effective_density_of_valence_states_at_300_K_per_cm3": 6.4e+19, "valence_top_at": "Γ", "distance_to_the_next_valence_band_eV": 0.13}, "measured": ["Measured on Mg3Sb2 (hexagonal, P-3m1): hole mass 0.57 m_e (density-of-states).", "Measured on Mg3Sb2 (P-3m1): hole mass 0.9 m_e (single crystal, in the basal plane, 20 K, ARPES band curvature along Gamma-K).", "Measured on Mg3Sb2 (P-3m1): hole mass 0.16 m_e (single crystal, along c, 20 K, ARPES band curvature along Gamma-A).", "Measured on Mg3Sb2 (P-3m1): hole mass 0.57 m_e (approximate)."], "ground_state": {"method": "r²SCAN+rVV10", "program": "dft", "energy_above_hull_meV_per_atom": 106, "magnetic_order": "none"}, "notes_on_the_results": {"notes": ["The remaining notes are on the crystal's structure and ground state.", "The crystal lies 106 meV per atom above another structure of this formula, one from the Materials Project in space group Ia-3.", "Another structure of this formula, a measured one (COD 1539534) in space group P-3m1, lies 99 meV per atom below the crystal.", "In r²SCAN+rVV10, a gap as narrow as this crystal's is often half the real one, or less."]}, "run_times": {"this_property": ["r²SCAN+rVV10 single point with band energies, 6 runs (10 atoms, 81 k-points): from 9 s (bands at 44 k-points) to 39 s (bands at 320 k-points) on 16 vCPUs (Intel Xeon), summing to 2.1 min.", "r²SCAN+rVV10 single point with band energies (10 atoms, 81 k-points, bands at 2 k-points): 21 s on 4 vCPUs (Intel Xeon).", "BoltzTraP2, band interpolation and Boltzmann transport (10 atoms, 4 bands, 735 irreducible k-points): 12 s on 4 vCPUs (Intel Xeon).", "Together these used 36 vCPU-minutes."]}}